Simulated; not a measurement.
{"formula": "Li2CrHfS4", "space_group": "P2/m", "property": "electric field gradients and quadrupole couplings", "method": {"name": "r²SCAN", "program": "dft", "known_error": "In our tests on 74 crystals, none a known magnet or with a U, 83 quadrupole couplings lay typically 10% from the measured ones, but small ones can be far off, and in four salts with nearly degenerate d orbitals Fe's Mössbauer splittings were mostly 1.6 to 3 times too large."}, "notes": ["The gradients are for atoms at rest. Vzz is the tensor's principal value of largest size. A coupling is the size of eQVzz/h, for the isotope's tabulated quadrupole moment Q (Stone, IAEA, INDC(NDS)-0833, 2021). A site's number counts its element's sites in the structure's order.", "Spin–orbit coupling is left out, which can move the gradients at and beside Hf. In our tests it moved some heavy elements' by next to nothing, and Bi's in Bi₂Se₃ by over half.", "The gradients are those of the magnetic state, whose order, uneven filling of the orbitals or slight distortion can give a site a gradient or an asymmetry that the structure's symmetry forbids. Where it makes a site's atoms differ, the largest is given. An NQR line leaves out the hyperfine field of that order, which would split it.", "The remaining notes are on the crystal's structure and ground state.", "Without a U, r²SCAN can turn an insulating sulfide or selenide with moments into a metal, as r²SCAN did GaV₄S₈ in our tests, though most such metals had no gap in HSE06 either.", "r²SCAN can give a metal moments that are too large, or that the real one lacks, and can choose the wrong order.", "r²SCAN puts the magnetic metals Cr, Fe and Co too low in energy beside many of their compounds, so this crystal's energy above the hull may be too high."], "caution": "Some of these results are doubtful; see the notes after them.", "values": {"sites": {"Li1": {"Vzz_1e21_V_per_m2": -0.01}, "Li2": {"Vzz_1e21_V_per_m2": -0.04}, "Cr": {"Vzz_1e21_V_per_m2": -3.43, "asymmetry": 0.14, "isotope": "53Cr", "quadrupole_coupling_size_MHz": 12.4, "highest_NQR_line_MHz": 6.24}, "Hf": {"Vzz_1e21_V_per_m2": -3.19, "asymmetry": 0.46, "isotope": "177Hf", "quadrupole_coupling_size_MHz": 260, "highest_NQR_line_MHz": 54.5}, "S1": {"Vzz_1e21_V_per_m2": -1.35, "asymmetry": 0.75, "isotope": "33S", "quadrupole_coupling_size_MHz": 2.26, "highest_NQR_line_MHz": 1.23}, "S2": {"Vzz_1e21_V_per_m2": -0.24, "asymmetry": 0.58, "isotope": "33S", "quadrupole_coupling_size_MHz": 0.399, "highest_NQR_line_MHz": 0.21}}}, "structure": {"cell": {"a": 6.368, "b": 3.587, "c": 6.487, "beta": 110.51}, "sites": [["Li", "1a", 0, 0, 0], ["Li", "1e", 0.5, 0.5, 0], ["Cr", "1f", 0, 0.5, 0.5], ["Hf", "1g", 0.5, 0, 0.5], ["S", "2m", 0.2388, 0, 0.7248], ["S", "2n", 0.2628, 0.5, 0.2482]], "relaxed_in": "r²SCAN", "starting_structure": "a calculated one from the Alexandria database"}, "ground_state": {"method": "r²SCAN", "program": "dft", "energy_above_hull_meV_per_atom": 33, "magnetic_order": "antiferromagnetic"}, "notes_on_the_results": {"notes": ["At Cr, Hf, S1 and S2, a coarser mesh of k-points may change the gradient by up to a quarter, or by 0.04 × 10²¹ V/m² where it is small.", "At Li1 the asymmetry comes out as 0.69, with Vzz along b, and 7Li's coupling and highest NQR line as 0.0088 and 0.0047 MHz. Only Vzz is given as a value, and it shows only that the gradient is near zero, since in a metal so small a one may be mostly the k-mesh's noise.", "At Li2 the asymmetry comes out as 0.05, with Vzz towards a neighbouring S, and 7Li's coupling and highest NQR line as 0.038 and 0.019 MHz. Only Vzz is given as a value, and it shows only that the gradient is near zero, since in a metal so small a one may be mostly the k-mesh's noise."]}, "run_times": {"this_property": ["r²SCAN single point with electric field gradients, 2 runs (16 atoms, spin-polarised): 27 s (336 k-points) and 56 s (700 k-points) on 16 vCPUs (Intel Xeon)."]}}